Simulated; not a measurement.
{"formula": "ZnSiAsP", "space_group": "I2_12_12_1", "property": "phonon spectrum", "method": {"name": "harmonic phonons by finite displacements in r²SCAN", "program": "The DFT code for the forces and phonopy 4.13 for the dynamical matrices, with our own scripts for the force constants, their interpolation and the sums", "known_error": "In our tests of r²SCAN on insulators without moments, the highest optical frequency at Γ, without any longitudinal shift, was typically 1.3% from the measured one (91 crystals) and the entropy at 298 K 1.2% (62), with nine in ten within about 6 and 4%, but one soft polar mode was 30% too low. Those tests had phonopy's usual interpolation, and not this one, which hasn't been tested against measurement. It's least sure for the softest sound waves, which it can make too stiff or too soft, and so for the displacements, above all in layers, chains or molecules."}, "notes": ["The force constants are from frozen waves at 5 distinct wavevectors, on a superlattice that is at least 10 Å across.", "The LO–TO splitting is from Born charges and ε∞ found by perturbation theory with r²SCAN.", "The optical frequencies at Γ are without the shift of the longitudinal modes.", "The sums over the modes are given whether or not the crystal survives to each temperature, and leave out anharmonicity and thermal expansion.", "An instability between the calculated wavevectors could be missed, as could a weak one to a uniform strain.", "The Debye temperature is that of a Debye spectrum with the same mean frequency, and can lie far from the usual one, which rests on the sound waves.", "Wavevectors q are in the reciprocal axes of the conventional cell.", "The remaining notes are on the crystal's structure and ground state.", "The gap in r²SCAN is typically 20 to 30% too narrow, by our tests."], "structure": {"cell": {"a": 5.471, "b": 5.509, "c": 10.694}, "sites": [["Zn", "4c", 0, 0.25, 0.1175], ["Si", "4c", 0, 0.25, 0.6213], ["As", "4a", 0.26, 0, 0.25], ["P", "4b", 0.25, 0.5197, 0]], "relaxed_in": "r²SCAN", "starting_structure": "a calculated one from the Materials Project"}, "values": {"has_imaginary_modes": false, "highest_frequency_cm-1": 480, "optical_frequencies_at_gamma_cm-1": [93, 97, 122, 128, 143, 180, 219, 227, 229, 239, 245, 292, 313, 327, 327, 399, 400, 429, 446, 450, 464], "highest_longitudinal_frequency_at_gamma_cm-1": 480, "frequencies_at_zone_boundary_cm-1": {"q = (1/2, 1/2, 0)": [72, 74, 82, 87, 89, 104, 137, 143, 197, 203, 224, 236, 242, 252, 296, 297, 322, 334, 406, 421, 434, 445, 460, 464], "q = (0, 0, 1)": [73, 83, 87, 98, 99, 102, 113, 151, 163, 196, 221, 237, 240, 265, 268, 307, 333, 334, 391, 425, 436, 457, 469, 472], "q = (0, 1/2, 1/2)": [83, 87, 101, 103, 106, 132, 135, 161, 170, 190, 205, 233, 244, 248, 274, 292, 327, 339, 403, 412, 415, 439, 468, 471], "q = (1/2, 0, 1/2)": [84, 86, 92, 111, 113, 124, 139, 150, 176, 193, 214, 233, 240, 249, 277, 286, 330, 332, 396, 416, 426, 431, 470, 470]}, "dispersion_cm-1": {"(ζ, 0, 0)": {"ζ = 0": [0, 0, 0, 93, 97, 122, 128, 143, 182, 221, 227, 229, 239, 245, 292, 317, 327, 327, 399, 402, 429, 446, 450, 480], "ζ = 1/4*": [53, 56, 81, 98, 100, 122, 127, 143, 177, 217, 217, 235, 236, 249, 288, 301, 327, 331, 398, 410, 425, 433, 460, 479], "ζ = 1/2*": [81, 87, 91, 103, 126, 133, 133, 138, 174, 208, 212, 221, 247, 249, 276, 288, 326, 338, 396, 420, 420, 432, 465, 475], "ζ = 3/4*": [82, 87, 88, 102, 111, 116, 121, 143, 184, 199, 210, 227, 245, 258, 269, 300, 329, 336, 394, 420, 433, 451, 461, 474], "ζ = 1": [73, 83, 87, 98, 99, 102, 113, 151, 163, 196, 221, 237, 240, 265, 268, 307, 333, 334, 391, 425, 436, 457, 469, 472]}, "(0, ζ, 0)": {"ζ = 0": [0, 0, 0, 93, 97, 122, 128, 144, 180, 219, 227, 229, 242, 248, 292, 313, 327, 327, 400, 401, 429, 446, 464, 468], "ζ = 1/4*": [53, 56, 79, 99, 101, 123, 125, 142, 177, 205, 221, 243, 243, 244, 284, 300, 326, 335, 402, 405, 421, 440, 467, 469], "ζ = 1/2*": [81, 89, 90, 103, 121, 128, 134, 155, 168, 196, 206, 235, 245, 248, 271, 292, 330, 339, 402, 412, 415, 439, 468, 471], "ζ = 3/4*": [78, 91, 95, 101, 101, 114, 121, 157, 171, 195, 211, 238, 240, 255, 268, 300, 333, 337, 396, 418, 428, 453, 464, 472], "ζ = 1": [73, 83, 87, 98, 99, 102, 113, 151, 163, 196, 221, 237, 240, 265, 268, 307, 333, 334, 391, 425, 436, 457, 469, 472]}, "(0, 0, ζ)": {"ζ = 0": [0, 0, 0, 93, 97, 122, 128, 143, 180, 219, 227, 231, 239, 245, 292, 313, 327, 334, 399, 400, 429, 450, 463, 464], "ζ = 1/4*": [29, 29, 44, 93, 96, 119, 127, 139, 175, 218, 227, 232, 239, 250, 287, 312, 329, 334, 394, 408, 428, 452, 464, 464], "ζ = 1/2*": [54, 54, 82, 92, 94, 112, 127, 130, 165, 219, 223, 235, 238, 258, 276, 310, 331, 334, 392, 420, 426, 457, 466, 466], "ζ = 3/4*": [69, 73, 91, 94, 97, 105, 119, 144, 155, 210, 220, 237, 239, 263, 269, 308, 333, 334, 391, 425, 431, 458, 468, 470], "ζ = 1": [73, 83, 87, 98, 99, 102, 113, 151, 163, 196, 221, 237, 240, 265, 268, 307, 333, 334, 391, 425, 436, 457, 469, 472]}}, "density_of_states": {"bin_width_cm-1": 25, "percent_of_modes": [0, 1, 3, 13, 9, 8, 2, 3, 7, 11, 3, 6, 3, 7, 0, 2, 8, 6, 9, 0]}, "mean_frequency_cm-1": 251, "mean_frequency_by_element_cm-1": {"Zn": 154, "Si": 350, "As": 190, "P": 309}, "debye_temperature_of_the_mean_frequency_K": 481, "widest_gap_cm-1": 52, "branch_groups": [{"branches": 18, "range_cm-1": [0, 339], "kinetic_energy_percent": {"Zn": 33, "As": 31, "P": 24, "Si": 11}}, {"branches": 6, "range_cm-1": [391, 480], "kinetic_energy_percent": {"Si": 66, "P": 27}}], "zero_point_energy_meV_per_atom": 46.6, "vibrational_free_energy_meV_per_atom": {"50 K": 46, "100 K": 44, "200 K": 30, "298 K": 8, "600 K": -102, "1000 K": -305}, "vibrational_entropy_J_per_K_mol_atoms": {"50 K": 2.2, "100 K": 7.6, "200 K": 18.0, "298 K": 26.1, "600 K": 42.2, "1000 K": 54.7}, "isochoric_heat_capacity_J_per_K_mol_atoms": {"50 K": 4.8, "100 K": 11.2, "200 K": 18.7, "298 K": 21.6, "600 K": 24.0, "1000 K": 24.6}, "isochoric_specific_heat_at_298_K_J_per_g_K": 0.434, "mean_on_site_force_constant_N_per_m": {"Zn": 113, "Si": 229, "As": 197, "P": 198}, "rms_displacement_along_one_axis_at_298_K_Å": {"Zn": 0.096, "Si": 0.078, "As": 0.079, "P": 0.079}, "rms_displacement_along_one_axis_at_0_K_Å": {"Zn": 0.046, "Si": 0.047, "As": 0.039, "P": 0.047}, "rms_displacement_by_axis_at_298_K_Å": {"Zn": {"a": 0.095, "b": 0.094, "c": 0.097}, "Si": {"a": 0.079, "b": 0.079, "c": 0.077}, "As": {"a": 0.079, "b": 0.079, "c": 0.079}, "P": {"a": 0.079, "b": 0.079, "c": 0.08}}}, "ground_state": {"method": "r²SCAN", "program": "dft", "energy_above_hull_meV_per_atom": 8, "magnetic_order": "none"}, "notes_on_the_results": {"notes": ["For the interpolation, each force constant, apart from the dipoles' part, which is summed by Ewald's method, is shared among its pair's periodic images, with weights that fall as the seventh power of their distance, and the shares are then adjusted to meet Born and Huang's conditions of rotational invariance and zero stress. That leaves the modes at the superlattice's own wavevectors as they were calculated.", "The zone's boundary is listed only where a wave doubles the cell. The softest mode there has 50% of its kinetic energy on As and 43% on Zn. Zn moves furthest.", "The dispersion's lines are in the reciprocal axes of the conventional cell, and run from Γ up to the wave that doubles the primitive cell. A point with * is interpolated, which is least sure for the lowest branches, and can make a real mode imaginary, or an imaginary one real. At ζ = 0 the longitudinal modes have their shift for that direction."]}, "run_times": {"this_property": ["r²SCAN single point, 15 runs (8 atoms, 128 k-points): 16 to 36 s each on 4 vCPUs (AMD EPYC), summing to 4.9 min.", "r²SCAN single point, 44 runs (16 atoms, 64 k-points): 10 to 24 s each on 16 vCPUs (AMD EPYC), summing to 10 min.", "r²SCAN DFPT permittivity and Born charges with their ground state (8 atoms, 128 k-points, 432-point k-mesh for the density and further k-points of its own for the field's response): 26 s on 16 vCPUs (AMD EPYC).", "phonopy, phonon spectrum and thermal properties from given force constants (8 atoms): 4 s on 4 vCPUs (AMD EPYC).", "phonopy, phonon spectrum and thermal properties from given force constants (8 atoms): 21 s on 1 vCPU (Intel Xeon).", "phonopy, phonon density of states from given force constants (8 atoms): 9 s on 1 vCPU (Intel Xeon).", "phonopy, phonon dispersion from given force constants (8 atoms): 1 s on 1 vCPU (Intel Xeon).", "Together these used 3.1 vCPU-hours."]}}